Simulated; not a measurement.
{"material": "amorphous Al₀.₇Sc₀.₃O₁.₅ on monolayer MoTe₂", "family": "amorphous insulators on monolayer channels", "design": {"channel": "MoTe2", "host": "Al", "guest": "Sc", "share": 0.3, "nitrogen": 0}, "what": "one periodic stack of amorphous Al₀.₇Sc₀.₃O₁.₅ and monolayer MoTe₂, with two interfaces", "formula": "Al45Mo12Sc19H8O100Te24", "method": "A stack is periodic, with one perfect trigonal prismatic sheet of 12 formula units between the two faces of a film of the insulator. The film was melted and quenched alone by the learned potential PET-MAD, with every mass set to 25 u, and four hydrogens on each face, which extra anions balance (two H₂O in an oxide). Restraints kept it within 21 Å, the anions apart, and each hydrogen on an anion near its face. That potential, with D3's dispersion, laid the sheet on the film and set the stack's height. Then r²SCAN+rVV10 relaxed its atoms for up to about eight steps at Γ, and r²SCAN at one other k-point lined up the sheet and the film's middle by the potentials at their atoms. The insulator's edges are medians over 6 cells of the glass alone, which PET-MAD quenched and r²SCAN relaxed. They are from PBE0 with 1/ε∞ of exact exchange, in one snapshot of PET-MAD's zero-point and 300 K vibrations. The sheet is cut from the 2H crystal, as r²SCAN+rVV10 relaxes that. Its edges are the free sheet's in HSE06, each moved as spin–orbit coupling moves r²SCAN's. The code is our DFT code, but for the crystal, the spin–orbit shifts and the glass's ε∞, which are VASP's.", "check_against_measurements": {"summary": "This method failed its check, against 20 barriers for holes by photoemission on MoS₂ and WS₂ of one or more layers. A change of insulator was 1.31 eV off (root mean square), where 0.5 was allowed and predicting no change gives 1.28. The values were 1.0 eV off, and the worst, one each of TiO₂ and ZnO, 2.5 eV. Three changes of channel on silica were 0.95 eV off, against 0.57. Six conduction edges by internal photoemission were from 0.4 eV too low to 1.4 eV too high. These figures are from before hydrogen was tethered to the anions in the melt. The channel's gap, which the barrier for electrons subtracts, is unchecked, as are the density, the permittivity and the bonds.", "properties": {}}, "caveats": ["The barriers rest on the dipoles of the film's faces, which the potential and the assumed amount of hydrogen set, and the standard errors leave that out. The potential feels no long-range field, and nothing keeps a film unpolarised. So a stack's barriers are for the film's middle, between faces whose own can differ by 2 eV. An insulator that is grown on a sheet may meet it quite differently, and its screening of the sheet's gap isn't included.", "A stack has a gap if r²SCAN gives it over 0.3 eV at its one k-point. The others are averaged in, and the mean is unsound if they are the majority.", "By our own rule, a cell is partly crystallised if its cations' strongest Bragg peak is over half a perfect crystal's. Glassy ones have 0.15 to 0.4 of it, and some lie between.", "The hybrid's gaps of these glasses can miss those of real films by about 2 eV either way. Silica's is 9.9 eV against a measured 8.9 (Afanas'ev and Stesmans, 2000).", "The quick quench leaves defects in some films, such as molecules of water, or silicon with under four anions."], "this_stack": {"electron_barrier_ev": 2.108, "hole_barrier_ev": 3.297, "r2scan_gap_at_one_k_point_ev": 1.513}, "mean_of_all_stacks": {"electron_barrier_ev": 1.855, "hole_barrier_ev": 3.55, "percent_with_a_gap": 100.0}, "partly_crystallised": false, "strongest_bragg_peak_of_the_cations": 0.166, "closest_pair_across_without_hydrogen": {"atoms": "Te–O", "angstrom": 3.11}, "hydrogens_on_no_anion": 0, "quench_ps": 14.4, "structure_from_learned_potential": {"lattice_angstrom": [[12.271, 0.0, 0.0], [-6.135, 10.627, 0.0], [0.0, 0.0, 25.582]], "sites_fractional": [["Mo", 0.1659, 0.6619, 0.0659], ["Te", 0.8312, 0.3284, 0.9948], ["Te", 0.8337, 0.3304, 0.134], ["Mo", 0.3322, 0.9968, 0.0673], ["Te", 0.0001, 0.6634, 0.9954], ["Te", 0.9993, 0.6632, 0.1357], ["Mo", 0.1672, 0.1626, 0.0655], ["Te", 0.8324, 0.8284, 0.9957], ["Te", 0.8322, 0.8277, 0.1355], ["Mo", 0.3311, 0.4944, 0.0663], ["Te", 0.9987, 0.1611, 0.9953], ["Te", 0.9999, 0.1653, 0.1337], ["Mo", 0.5001, 0.8301, 0.0673], ["Te", 0.1652, 0.4952, 0.9948], ["Te", 0.165, 0.4954, 0.1359], ["Mo", 0.4989, 0.329, 0.0665], ["Te", 0.1672, 0.996, 0.9957], ["Te", 0.1648, 0.9958, 0.1369], ["Mo", 0.6669, 0.6613, 0.0664], ["Te", 0.3332, 0.3296, 0.9955], ["Te", 0.3318, 0.3282, 0.1367], ["Mo", 0.8308, 0.9945, 0.0656], ["Te", 0.5015, 0.6628, 0.9981], ["Te", 0.4992, 0.6612, 0.1367], ["Mo", 0.665, 0.161, 0.066], ["Te", 0.3335, 0.8312, 0.9974], ["Te", 0.3315, 0.8286, 0.1367], ["Mo", 0.8324, 0.4968, 0.0651], ["Te", 0.498, 0.1618, 0.9966], ["Te", 0.4994, 0.1625, 0.1374], ["Mo", 0.0, 0.8302, 0.0657], ["Te", 0.6647, 0.4948, 0.9954], ["Te", 0.6667, 0.4952, 0.1363], ["Mo", 0.9997, 0.3306, 0.0645], ["Te", 0.6643, 0.9941, 0.9958], ["Te", 0.6667, 0.996, 0.1375], ["O", 0.0258, 0.6682, 0.7783], ["Al", 0.4054, 0.9526, 0.3921], ["Al", 0.5319, 0.5357, 0.5171], ["O", 0.1563, 0.3727, 0.3574], ["O", 0.2603, 0.4122, 0.4581], ["Al", 0.0087, 0.6285, 0.3637], ["Al", 0.2502, 0.9895, 0.6648], ["O", 0.2083, 0.1014, 0.4962], ["Sc", 0.5027, 0.3989, 0.6141], ["Al", 0.2294, 0.6091, 0.5879], ["Al", 0.0752, 0.2032, 0.3588], ["Al", 0.0637, 0.3517, 0.7589], ["O", 0.0076, 0.9781, 0.5735], ["Al", 0.5179, 0.376, 0.307], ["O", 0.07, 0.495, 0.7179], ["O", 0.1471, 0.8934, 0.6149], ["O", 0.4186, 0.0477, 0.6547], ["Al", 0.8347, 0.9551, 0.2826], ["O", 0.2946, 0.2255, 0.7725], ["O", 0.7822, 0.1806, 0.4583], ["O", 0.6818, 0.958, 0.3764], ["O", 0.2363, 0.5196, 0.6426], ["Al", 0.1495, 0.3766, 0.6075], ["Al", 0.0475, 0.8049, 0.7502], ["O", 0.3341, 0.667, 0.9005], ["O", 0.4018, 0.2771, 0.435], ["O", 0.6793, 0.6814, 0.3576], ["O", 0.4111, 0.082, 0.3613], ["O", 0.556, 0.8983, 0.5254], ["Sc", 0.1997, 0.7984, 0.5663], ["Al", 0.6096, 0.576, 0.7875], ["O", 0.6046, 0.5308, 0.2797], ["O", 0.1819, 0.1915, 0.3999], ["Al", 0.2819, 0.5537, 0.4884], ["O", 0.7792, 0.0617, 0.2826], ["O", 0.5787, 0.1511, 0.5376], ["O", 0.2786, 0.4189, 0.8561], ["O", 0.1148, 0.1665, 0.2957], ["Sc", 0.3153, 0.8313, 0.7596], ["O", 0.9675, 0.8692, 0.4236], ["O", 0.2918, 0.1241, 0.5963], ["O", 0.5552, 0.2709, 0.2755], ["Al", 0.9538, 0.2283, 0.6623], ["O", 0.6225, 0.5724, 0.6361], ["O", 0.9795, 0.3844, 0.4261], ["O", 0.7778, 0.3059, 0.2653], ["Al", 0.6541, 0.3211, 0.5379], ["O", 0.0273, 0.4283, 0.8136], ["Al", 0.4404, 0.117, 0.5858], ["O", 0.3597, 0.9747, 0.5446], ["Al", 0.5466, 0.0468, 0.688], ["Al", 0.9423, 0.2317, 0.4499], ["O", 0.6386, 0.4746, 0.5411], ["O", 0.8484, 0.4734, 0.6563], ["O", 0.8997, 0.935, 0.3401], ["Sc", 0.7949, 0.345, 0.4149], ["Al", 0.5951, 0.6682, 0.2958], ["Al", 0.6282, 0.7059, 0.6135], ["O", 0.9163, 0.9839, 0.704], ["O", 0.4892, 0.6943, 0.6239], ["O", 0.3452, 0.7276, 0.706], ["Sc", 0.263, 0.0933, 0.4217], ["Al", 0.2803, 0.3609, 0.7939], ["O", 0.0998, 0.8504, 0.5156], ["O", 0.6928, 0.8193, 0.2703], ["O", 0.1134, 0.2689, 0.6701], ["Al", 0.9824, 0.5133, 0.7687], ["O", 0.3215, 0.7692, 0.6071], ["Sc", 0.4608, 0.3396, 0.7376], ["Sc", 0.7795, 0.603, 0.6715], ["O", 0.0801, 0.6054, 0.5904], ["Al", 0.4009, 0.7882, 0.8532], ["O", 0.7178, 0.111, 0.8035], ["Sc", 0.9402, 0.0959, 0.5539], ["O", 0.4182, 0.8403, 0.3532], ["Al", 0.8036, 0.5715, 0.5468], ["O", 0.8532, 0.6788, 0.4943], ["Sc", 0.1019, 0.0957, 0.7544], ["Sc", 0.759, 0.5797, 0.3369], ["O", 0.6781, 0.1967, 0.7019], ["O", 0.9383, 0.1364, 0.3971], ["O", 0.2383, 0.6022, 0.424], ["O", 0.4279, 0.5708, 0.3778], ["O", 0.7207, 0.6547, 0.737], ["Al", 0.2076, 0.7237, 0.4503], ["O", 0.9411, 0.7663, 0.6973], ["O", 0.2727, 0.8794, 0.4305], ["O", 0.3595, 0.2952, 0.3219], ["Sc", 0.5834, 0.8983, 0.307], ["O", 0.9598, 0.9918, 0.2398], ["O", 0.5259, 0.0168, 0.44], ["O", 0.5886, 0.945, 0.656], ["Al", 0.1645, 0.0015, 0.5525], ["O", 0.3665, 0.3168, 0.6676], ["Al", 0.9412, 0.4659, 0.6046], ["Al", 0.2196, 0.2069, 0.6408], ["O", 0.817, 0.3897, 0.759], ["O", 0.7002, 0.9087, 0.7383], ["Sc", 0.9735, 0.9033, 0.6489], ["Al", 0.1117, 0.4707, 0.3881], ["Al", 0.578, 0.7815, 0.5041], ["O", 0.8251, 0.4367, 0.5531], ["O", 0.8555, 0.4994, 0.3689], ["O", 0.097, 0.238, 0.7859], ["O", 0.1551, 0.2406, 0.5825], ["O", 0.0497, 0.6778, 0.4307], ["Al", 0.4449, 0.7933, 0.6487], ["Al", 0.7828, 0.2275, 0.7597], ["O", 0.1575, 0.0647, 0.68], ["Sc", 0.3228, 0.374, 0.3929], ["O", 0.842, 0.9575, 0.5012], ["O", 0.8507, 0.0929, 0.6282], ["Al", 0.7562, 0.9586, 0.6707], ["O", 0.8558, 0.6894, 0.5958], ["Al", 0.2353, 0.5631, 0.7077], ["O", 0.5581, 0.2782, 0.5987], ["Al", 0.5732, 0.6432, 0.4111], ["O", 0.2858, 0.6903, 0.807], ["Al", 0.7229, 0.1625, 0.2974], ["O", 0.6087, 0.4157, 0.3657], ["O", 0.4499, 0.4786, 0.7701], ["Sc", 0.2079, 0.5213, 0.8431], ["O", 0.1633, 0.0012, 0.35], ["Al", 0.9982, 0.7723, 0.4636], ["Al", 0.4509, 0.1048, 0.2936], ["O", 0.5587, 0.0485, 0.2839], ["O", 0.2071, 0.8934, 0.7241], ["O", 0.3563, 0.9048, 0.8437], ["Sc", 0.8247, 0.9331, 0.4157], ["Al", 0.6212, 0.9572, 0.7841], ["Al", 0.0067, 0.8847, 0.3561], ["O", 0.985, 0.3467, 0.6136], ["O", 0.0096, 0.9113, 0.783], ["O", 0.2339, 0.4627, 0.7586], ["O", 0.4051, 0.4055, 0.5487], ["O", 0.6755, 0.7213, 0.8222], ["O", 0.6655, 0.3436, 0.4647], ["O", 0.4959, 0.968, 0.7487], ["Sc", 0.3381, 0.6574, 0.3455], ["O", 0.4674, 0.6976, 0.2916], ["Al", 0.7336, 0.3601, 0.6966], ["O", 0.6526, 0.7861, 0.4442], ["O", 0.4477, 0.6271, 0.496], ["O", 0.7692, 0.8448, 0.6289], ["O", 0.6477, 0.7042, 0.5433], ["O", 0.6225, 0.4045, 0.6952], ["O", 0.2454, 0.6886, 0.5115], ["O", 0.6149, 0.4376, 0.8048], ["O", 0.5691, 0.5228, 0.4503], ["O", 0.5543, 0.8485, 0.835], ["Sc", 0.8178, 0.8353, 0.759], ["O", 0.0286, 0.2244, 0.5011], ["O", 0.9578, 0.7275, 0.3347], ["Sc", 0.2363, 0.2793, 0.5095], ["O", 0.7155, 0.2006, 0.3638], ["O", 0.3178, 0.0841, 0.2614], ["O", 0.9152, 0.2441, 0.7263], ["Al", 0.6763, 0.078, 0.4115], ["O", 0.1193, 0.5857, 0.3427], ["Sc", 0.8477, 0.8166, 0.5405], ["Al", 0.2422, 0.1317, 0.305], ["Al", 0.5624, 0.3798, 0.4319], ["O", 0.2064, 0.4781, 0.549], ["Al", 0.5029, 0.9997, 0.5105], ["H", 0.0514, 0.1007, 0.2706], ["H", 0.8174, 0.3205, 0.2315], ["H", 0.9593, 0.0277, 0.2064], ["H", 0.6449, 0.2977, 0.2668], ["H", 0.6924, 0.4357, 0.803], ["H", 0.4163, 0.9925, 0.8487], ["H", 0.6247, 0.7588, 0.8339], ["H", 0.3877, 0.6425, 0.9185]]}, "structure_after_r2scan": {"lattice_angstrom": [[12.271, 0.0, 0.0], [-6.135, 10.627, 0.0], [0.0, 0.0, 25.582]], "sites_fractional": [["Mo", 0.1793, 0.6534, 0.0631], ["Te", 0.8416, 0.3197, 0.9915], ["Te", 0.8437, 0.321, 0.1319], ["Mo", 0.3403, 0.9875, 0.0648], ["Te", 0.0113, 0.6548, 0.9933], ["Te", 0.0102, 0.6546, 0.132], ["Mo", 0.1814, 0.1537, 0.0626], ["Te", 0.8439, 0.8197, 0.9917], ["Te", 0.843, 0.8186, 0.133], ["Mo", 0.3391, 0.4827, 0.0629], ["Te", 0.0102, 0.1529, 0.9931], ["Te", 0.0108, 0.1558, 0.1291], ["Mo", 0.5113, 0.8241, 0.0639], ["Te", 0.1748, 0.4861, 0.9919], ["Te", 0.1759, 0.4865, 0.1337], ["Mo", 0.5116, 0.3242, 0.0635], ["Te", 0.1786, 0.9881, 0.9918], ["Te", 0.1755, 0.9881, 0.1352], ["Mo", 0.6809, 0.6517, 0.0629], ["Te", 0.3448, 0.3206, 0.9917], ["Te", 0.3437, 0.3202, 0.1342], ["Mo", 0.8386, 0.9828, 0.0623], ["Te", 0.5123, 0.6536, 0.9958], ["Te", 0.5104, 0.652, 0.1323], ["Mo", 0.6781, 0.1519, 0.0629], ["Te", 0.3445, 0.8253, 0.9946], ["Te", 0.3431, 0.8208, 0.1345], ["Mo", 0.8406, 0.4856, 0.0623], ["Te", 0.5091, 0.1538, 0.9943], ["Te", 0.5115, 0.1552, 0.1334], ["Mo", 0.0119, 0.8249, 0.0627], ["Te", 0.6766, 0.4862, 0.9913], ["Te", 0.6784, 0.4871, 0.1345], ["Mo", 0.0099, 0.3241, 0.0618], ["Te", 0.6751, 0.9858, 0.9915], ["Te", 0.6775, 0.9871, 0.1346], ["O", 0.0206, 0.6704, 0.7796], ["Al", 0.402, 0.9539, 0.3928], ["Al", 0.5312, 0.5381, 0.5177], ["O", 0.1551, 0.376, 0.3579], ["O", 0.258, 0.4138, 0.459], ["Al", 0.0059, 0.6297, 0.3639], ["Al", 0.2471, 0.9892, 0.6661], ["O", 0.2035, 0.1015, 0.4965], ["Sc", 0.502, 0.4015, 0.615], ["Al", 0.2276, 0.6108, 0.5888], ["Al", 0.0731, 0.2063, 0.3592], ["Al", 0.0613, 0.3549, 0.7598], ["O", 0.005, 0.9804, 0.574], ["Al", 0.5147, 0.3773, 0.3068], ["O", 0.0688, 0.4996, 0.7191], ["O", 0.1449, 0.8955, 0.6155], ["O", 0.415, 0.0487, 0.6553], ["Al", 0.8325, 0.9581, 0.2828], ["O", 0.2912, 0.2271, 0.7718], ["O", 0.7807, 0.1822, 0.4593], ["O", 0.6793, 0.96, 0.3782], ["O", 0.2339, 0.5217, 0.6439], ["Al", 0.1482, 0.3781, 0.6087], ["Al", 0.0445, 0.8074, 0.7514], ["O", 0.3409, 0.6642, 0.9001], ["O", 0.3985, 0.2794, 0.4363], ["O", 0.6772, 0.683, 0.3577], ["O", 0.4071, 0.0832, 0.362], ["O", 0.5533, 0.9, 0.5249], ["Sc", 0.1964, 0.7993, 0.5671], ["Al", 0.6067, 0.5784, 0.7876], ["O", 0.602, 0.5323, 0.28], ["O", 0.18, 0.1947, 0.4002], ["Al", 0.2809, 0.5553, 0.4894], ["O", 0.7762, 0.0637, 0.2843], ["O", 0.5755, 0.1523, 0.5377], ["O", 0.275, 0.4178, 0.8566], ["O", 0.1115, 0.1679, 0.2966], ["Sc", 0.3132, 0.8332, 0.7615], ["O", 0.964, 0.8692, 0.4243], ["O", 0.289, 0.1263, 0.5961], ["O", 0.5519, 0.2716, 0.2759], ["Al", 0.9516, 0.2291, 0.6634], ["O", 0.6205, 0.576, 0.6366], ["O", 0.9779, 0.3865, 0.4268], ["O", 0.7758, 0.3076, 0.2656], ["Al", 0.6512, 0.3221, 0.5385], ["O", 0.0247, 0.4307, 0.8141], ["Al", 0.437, 0.1184, 0.5861], ["O", 0.3562, 0.9758, 0.545], ["Al", 0.5439, 0.049, 0.6886], ["Al", 0.9407, 0.2341, 0.4507], ["O", 0.637, 0.4765, 0.542], ["O", 0.8462, 0.4755, 0.6567], ["O", 0.8962, 0.9364, 0.3407], ["Sc", 0.7933, 0.3474, 0.4158], ["Al", 0.5934, 0.6701, 0.2956], ["Al", 0.6274, 0.7098, 0.6139], ["O", 0.916, 0.99, 0.7053], ["O", 0.4879, 0.6984, 0.623], ["O", 0.345, 0.7299, 0.7075], ["Sc", 0.2595, 0.0953, 0.4222], ["Al", 0.2765, 0.361, 0.7942], ["O", 0.0943, 0.8508, 0.5166], ["O", 0.6905, 0.8221, 0.2717], ["O", 0.111, 0.269, 0.671], ["Al", 0.9801, 0.5165, 0.7698], ["O", 0.3179, 0.771, 0.6088], ["Sc", 0.4584, 0.3415, 0.7383], ["Sc", 0.7774, 0.6063, 0.6719], ["O", 0.0777, 0.6062, 0.5909], ["Al", 0.3985, 0.7878, 0.8544], ["O", 0.7146, 0.1146, 0.8045], ["Sc", 0.9359, 0.0978, 0.5543], ["O", 0.4155, 0.8409, 0.3545], ["Al", 0.8017, 0.5725, 0.5475], ["O", 0.8515, 0.6775, 0.4942], ["Sc", 0.0966, 0.098, 0.7542], ["Sc", 0.7558, 0.5803, 0.337], ["O", 0.6754, 0.1989, 0.7026], ["O", 0.9371, 0.1394, 0.3979], ["O", 0.2376, 0.6037, 0.4247], ["O", 0.4264, 0.573, 0.3787], ["O", 0.7175, 0.6569, 0.7371], ["Al", 0.206, 0.7242, 0.4508], ["O", 0.9385, 0.7708, 0.6983], ["O", 0.2702, 0.88, 0.4317], ["O", 0.3567, 0.2962, 0.3226], ["Sc", 0.581, 0.8995, 0.3079], ["O", 0.9568, 0.996, 0.2399], ["O", 0.523, 0.0205, 0.4403], ["O", 0.5861, 0.9471, 0.657], ["Al", 0.1618, 0.0031, 0.5529], ["O", 0.3648, 0.3186, 0.6679], ["Al", 0.939, 0.4667, 0.6053], ["Al", 0.2187, 0.208, 0.6411], ["O", 0.8144, 0.3927, 0.7594], ["O", 0.6991, 0.9135, 0.7395], ["Sc", 0.9713, 0.9077, 0.6498], ["Al", 0.11, 0.4731, 0.3889], ["Al", 0.5772, 0.7834, 0.5047], ["O", 0.8227, 0.4372, 0.5538], ["O", 0.8527, 0.5006, 0.3695], ["O", 0.0938, 0.2405, 0.7866], ["O", 0.1542, 0.2429, 0.5832], ["O", 0.0482, 0.6782, 0.431], ["Al", 0.4426, 0.7949, 0.6497], ["Al", 0.7807, 0.2309, 0.7606], ["O", 0.1557, 0.0659, 0.6804], ["Sc", 0.3214, 0.377, 0.3934], ["O", 0.8401, 0.9598, 0.5017], ["O", 0.8479, 0.0943, 0.629], ["Al", 0.7536, 0.9615, 0.6722], ["O", 0.8535, 0.6922, 0.5958], ["Al", 0.2336, 0.5657, 0.7091], ["O", 0.5551, 0.2789, 0.5991], ["Al", 0.5723, 0.6451, 0.4114], ["O", 0.2806, 0.6906, 0.8086], ["Al", 0.7198, 0.1646, 0.2981], ["O", 0.6046, 0.4171, 0.3659], ["O", 0.4467, 0.4798, 0.7706], ["Sc", 0.2049, 0.5209, 0.8458], ["O", 0.1591, 0.0024, 0.3509], ["Al", 0.9965, 0.7724, 0.4636], ["Al", 0.4472, 0.1055, 0.2942], ["O", 0.5557, 0.05, 0.2859], ["O", 0.204, 0.8938, 0.7252], ["O", 0.3538, 0.9046, 0.8452], ["Sc", 0.8218, 0.9359, 0.4159], ["Al", 0.6185, 0.9606, 0.785], ["Al", 0.0025, 0.8856, 0.3566], ["O", 0.9832, 0.3477, 0.6146], ["O", 0.0068, 0.9141, 0.7835], ["O", 0.2317, 0.4643, 0.7593], ["O", 0.404, 0.408, 0.5492], ["O", 0.6747, 0.7242, 0.8223], ["O", 0.6626, 0.345, 0.4653], ["O", 0.4933, 0.9716, 0.7494], ["Sc", 0.3348, 0.6579, 0.3454], ["O", 0.4654, 0.6994, 0.2926], ["Al", 0.7308, 0.3624, 0.6969], ["O", 0.6523, 0.787, 0.4451], ["O", 0.4469, 0.6289, 0.4966], ["O", 0.7672, 0.8463, 0.632], ["O", 0.6485, 0.7076, 0.5439], ["O", 0.6193, 0.4062, 0.6947], ["O", 0.2429, 0.6893, 0.5124], ["O", 0.6129, 0.4399, 0.804], ["O", 0.5678, 0.5246, 0.4507], ["O", 0.5513, 0.8503, 0.8349], ["Sc", 0.8158, 0.8373, 0.7599], ["O", 0.0265, 0.2267, 0.5022], ["O", 0.9541, 0.7284, 0.3354], ["Sc", 0.2351, 0.2813, 0.5102], ["O", 0.7133, 0.203, 0.3647], ["O", 0.3136, 0.0838, 0.2626], ["O", 0.9132, 0.2475, 0.7272], ["Al", 0.6738, 0.0808, 0.4125], ["O", 0.1172, 0.5876, 0.3435], ["Sc", 0.8496, 0.8187, 0.5394], ["Al", 0.2387, 0.1328, 0.3056], ["Al", 0.5595, 0.3809, 0.4322], ["O", 0.2056, 0.4799, 0.55], ["Al", 0.4995, 0.0012, 0.5107], ["H", 0.0485, 0.1047, 0.2705], ["H", 0.8123, 0.3197, 0.2311], ["H", 0.9559, 0.0297, 0.206], ["H", 0.6413, 0.2985, 0.2668], ["H", 0.6905, 0.4382, 0.8026], ["H", 0.4106, 0.992, 0.8525], ["H", 0.6251, 0.7628, 0.8344], ["H", 0.3974, 0.6388, 0.915]]}, "definitions": "The barrier for holes is the channel's valence edge less the insulator's, and that for electrons is the insulator's conduction edge less the channel's. By our own rule, the glass's valence edge passes over one filled level for every 20 anions, which in oxides usually puts it 0.2 to 0.7 eV under the highest, and with nitrogen can put it further. Its conduction edge passes over up to as many empty levels that are spread over fewer than ten atoms.", "run_times": ["r²SCAN and HSE06 on the channel in our DFT code, 2 runs (3 to 12 atoms): 17 to 235 s each on 16 vCPUs (AMD EPYC, Intel Xeon).", "melt, quench and vibrations of the glass with PET-MAD, 6 runs (115 atoms): 1,125 to 2,298 s each on 4 vCPUs (AMD EPYC, Intel Xeon).", "r²SCAN relaxation of the glass in our DFT code, 6 runs (115 atoms): 76 to 217 s each on 16 vCPUs (AMD EPYC, Intel Xeon).", "levels of the glass in our DFT code, once with HSE06 and twice with dielectric-dependent PBE0, 6 runs (115 atoms): 185 to 466 s each on 16 vCPUs (AMD EPYC, Intel Xeon).", "melt and quench of the film with PET-MAD, 16 runs (172 atoms): 2,615 to 3,579 s each on 4 vCPUs (AMD EPYC).", "relaxation of the sheet on the film with PET-MAD and D3, 16 runs (208 atoms): 387 to 1,013 s each on 4 vCPUs (AMD EPYC, Intel Xeon).", "r²SCAN+rVV10 relaxation of the stack in our DFT code, 16 runs (208 atoms): 104 to 449 s each on 16 vCPUs (AMD EPYC, Intel Xeon)."]}